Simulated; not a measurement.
{"formula": "NbS2", "space_group": "P6_3/mmc", "property": "plasma frequency and Fermi velocity", "method": {"name": "r²SCAN+rVV10", "program": "The DFT code and BoltzTraP2 26.3.1", "known_error": "In our tests on 28 metals, its plasma frequencies missed the measured ones by 13% in the median and were mostly too high, most of all in the magnets Fe and FeSn, at 1.7 and 2.6 times the measured."}, "notes": ["BoltzTraP2 interpolated the bands from 300 irreducible k-points. The sums over the Fermi surface are at 300 K, without spin–orbit coupling. The plasma frequency is Drude's, unscreened. All electrons are taken to have one mean free path λ, which isn't calculated. Correlations that make electrons heavier are left out.", "The remaining notes are on the crystal's structure and ground state.", "A crystal with this formula and space group has been made, but this one began from another, predicted structure, and needn't have the same arrangement of atoms."], "structure": {"cell": {"a": 3.374, "c": 12.941}, "sites": [["Nb", "2a", 0, 0, 0], ["S", "4f", "1/3", "2/3", 0.118]], "relaxed_in": "r²SCAN+rVV10", "starting_structure": "a calculated one from the Alexandria database"}, "values": {"plasma_frequency_eV": 4.17, "rms_fermi_velocity_1e5_m_per_s": 4.64, "resistivity_times_mean_free_path_1e-16_ohm_m2": 14.1, "lowest_plasma_frequency_eV": 1.81, "highest_plasma_frequency_eV": 4.95, "resistivity_times_mean_free_path_along_best_axis_1e-16_ohm_m2": 10.2, "resistivity_times_mean_free_path_along_worst_axis_1e-16_ohm_m2": 57.7}, "ground_state": {"method": "r²SCAN+rVV10", "program": "dft", "energy_above_hull_meV_per_atom": 72, "magnetic_order": "none"}, "notes_on_the_results": {"notes": ["The plasma frequency is 4.95 eV in the ab plane and 1.81 along c, with a root mean square of 4.17. On their own k-mesh, these sums have 0.66 states per eV and atom at the Fermi level.", "The resistivity times λ is 10.2 × 10⁻¹⁶ Ω m² in the ab plane and 57.7 along c, with a harmonic mean of 14.1.", "The remaining notes are on the crystal's structure and ground state.", "The crystal lies 72 meV per atom above another structure of this formula, one from the Materials Project in space group P6_3/mmc too but with its atoms arranged differently."]}, "run_times": {"this_property": ["r²SCAN+rVV10 single point with band energies, 2 runs (6 atoms, 432 k-points): 10 s (bands at 72 k-points) and 11 s (bands at 120 k-points) on 4 vCPUs (Intel Xeon).", "r²SCAN+rVV10 single point with band energies, 3 runs (6 atoms, 432 k-points): from 7 s (bands at 300 k-points) to 13 s (bands at 320 k-points) on 16 vCPUs (Intel Xeon), summing to 27 s.", "BoltzTraP2, band interpolation and Boltzmann transport, 3 runs (6 atoms, 5 bands): from 4 s (72 irreducible k-points) to 5 s (300 irreducible k-points) on 4 vCPUs (Intel Xeon), summing to 13 s.", "Together these used 9.5 vCPU-minutes."]}}